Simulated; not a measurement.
{"formula": "Mn2I3Br", "space_group": "P3m1", "property": "band gap", "method": {"name": "HSE06, without phonons or spin–orbit coupling, but for the values that name the coupling", "program": "dft", "known_error": "We have no test on such magnets, and in our tests on 44 magnetic insulators of 3d metals HSE06 missed the measured gap by 0.7 eV on average."}, "notes": ["The least direct gap is taken within one spin.", "Excitations within a partly filled d shell can absorb light far below this gap.", "That is with the moments along c, and is only an estimate, since a magnet's band edges may be other states in the two methods.", "The remaining notes are on the crystal's structure and ground state.", "r²SCAN+U+rVV10 can choose the wrong magnetic order, or give one to a crystal that really has none."], "values": {"band_gap_eV": 3.12, "gap_type": "between opposite spins", "valence_top_at": "A", "conduction_bottom_at": "M", "least_direct_gap_eV": 3.51, "least_direct_gap_at": "M", "band_gap_with_spin_orbit_eV": 2.8, "sizes_of_the_largest_moments_within_atomic_spheres_μB": {"Mn": 4.62}}, "structure": {"cell": {"a": 4.083, "c": 13.379}, "sites": [["Mn", "1a", 0, 0, 0], ["Mn", "1b", "1/3", "2/3", 0.4824], ["I", "1a", 0, 0, 0.3563], ["I", "1b", "1/3", "2/3", 0.8732], ["I", "1c", "2/3", "1/3", 0.6091], ["Br", "1c", "2/3", "1/3", 0.1062]], "relaxed_in": "r²SCAN+U+rVV10 (U = 1.7 eV on Mn)", "starting_structure": "a calculated one, made by putting other elements into a structure from the Materials Project or the Crystallography Open Database and relaxing it with the learned potential PET-OMat"}, "ground_state": {"method": "r²SCAN+U+rVV10", "program": "dft", "energy_above_hull_meV_per_atom": 12, "band_gap_eV": 2.69, "band_gap_with_spin_orbit_eV": 2.36, "magnetic_order": "ferrimagnetic"}, "notes_on_the_results": {"notes": ["The valence top is in the spin of the positive moments, and the conduction bottom in the other.", "The gap with spin–orbit coupling is HSE06's, less the 0.32 eV that the coupling takes from the gap in r²SCAN+U+rVV10 on this structure.", "The remaining notes are on the crystal's structure and ground state.", "The crystal's relaxation began in space group Cm with 6 atoms in the primitive cell, and ended within 0.03 Å of the higher symmetry of space group P3m1.", "Its opposed Mn moments are equal, as in an antiferromagnet, and it counts as ferrimagnetic only because no symmetry relates their sites."]}, "run_times": {"this_property": ["HSE06 single point with band energies (6 atoms, 42 k-points, bands at 4 k-points, spin-polarised): 92 s on 16 vCPUs (AMD EPYC).", "PBEsol+U single point (6 atoms, 12 k-points, spin-polarised): 5 s on 4 vCPUs (Intel Xeon).", "HSE06 single point (6 atoms, 42 k-points, spin-polarised): 41 s on 16 vCPUs (Intel Xeon).", "Together these used 36 vCPU-minutes."]}}